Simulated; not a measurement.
{"formula": "Cd5TeSe4", "space_group": "P3m1", "property": "point defect", "of": {"defect": "Te vacancy", "site": ["Te", "1a", 0, 0, 0.921]}, "method": {"name": "DD-RSH-CAM supercell at one k-point, with the atoms held where r²SCAN+rVV10 left them after a search in PBEsol, and corrected for its size", "program": "VASP 6.6.1, with our DFT code for the band gap and the permittivities, and pydefect 0.10.1 for the correction", "known_error": "Seven anion vacancies' levels were 0.2 eV from measured ones on average."}, "notes": ["The exact exchange is cut off at 8.3 Å, the radius of a sphere of the supercell's volume, but the nearest images lie only 8.7 Å apart. A bond's or an ion's electrons spread over an Å or two, so they partly exchange with their own copies, which lowers the valence band, and can put a level in DD-RSH-CAM too high in the gap by perhaps 0.2 eV.", "The remaining notes are on the crystal's structure and ground state.", "The ground state's band edges weren't searched for again with spin–orbit coupling, so its gap with that may be too wide. The ground state's two gaps alone don't show whether spin–orbit coupling has inverted the bands.", "With spin–orbit coupling a gap in r²SCAN+rVV10 is usually too narrow, unless the bands are inverted, so it needn't be nearer the real one than the gap without."], "caution": "Some of these results are doubtful; see the notes after them.", "values": {}, "structure": {"cell": {"a": 4.374, "c": 35.711}, "sites": [["Cd", "1a", 0, 0, 0], ["Cd", "1a", 0, 0, 0.1949], ["Cd", "1a", 0, 0, 0.3898], ["Cd", "1a", 0, 0, 0.5847], ["Cd", "1a", 0, 0, 0.7922], ["Cd", "1b", "1/3", "2/3", 0.0975], ["Cd", "1b", "1/3", "2/3", 0.2923], ["Cd", "1b", "1/3", "2/3", 0.4872], ["Cd", "1b", "1/3", "2/3", 0.6817], ["Cd", "1b", "1/3", "2/3", 0.8895], ["Te", "1a", 0, 0, 0.7133], ["Te", "1a", 0, 0, 0.921], ["Se", "1a", 0, 0, 0.1207], ["Se", "1a", 0, 0, 0.3155], ["Se", "1a", 0, 0, 0.5104], ["Se", "1b", "1/3", "2/3", 0.0233], ["Se", "1b", "1/3", "2/3", 0.2181], ["Se", "1b", "1/3", "2/3", 0.413], ["Se", "1b", "1/3", "2/3", 0.6078], ["Se", "1b", "1/3", "2/3", 0.8156]], "relaxed_in": "r²SCAN+rVV10", "starting_structure": "a calculated one from the Alexandria database"}, "ground_state": {"method": "r²SCAN+rVV10", "program": "our DFT code", "energy_above_hull_meV_per_atom": 12, "magnetic_order": "none"}, "notes_on_the_results": {"notes": ["Those differ slightly, which adds to the error of any difference between the runs, and can by itself fail a check.", "Charges from +2 to 0 were calculated, in a supercell of 80 atoms whose images lie 8.7 Å apart. There, at one mean-value k-point, away from Γ, VASP relaxed nine defect structures with PBEsol, and then, with r²SCAN+rVV10, the best at each charge that the defect held. A relaxation stops, often at its first step in the second functional, once it is predicted to gain under 4 meV more in the first or 8 meV in the second, and that gain is counted. One that runs out of steps may have up to 50 meV left. The size correction (after Kumagai and Oba) uses a static permittivity taken as 9.4 to 10.3 by axis. In our DFT code's perturbation theory with r²SCAN a polar vibration is too near zero in frequency to fix the permittivity, and that vibration is taken as real and very soft. That functional gives this crystal a direct gap of only 0.48 eV, so the permittivity is a rough one, from a coarse k-mesh that avoids the points of high symmetry. Of two sites it is on the one that is lowest at a charge of +2, by 0.18 eV in PBEsol. Its other charges were started only there, and on another site its levels may differ.", "VASP then ran DD-RSH-CAM on three of the defect's structures and on the perfect cell, with the atoms held. Those are the states that were stable in r²SCAN or might become so, and the hybrid hasn't tested any other charge. The valence-band top is the perfect cell's highest level, moved by r²SCAN's step from its k-point to the true top, and the gap of 1.3 eV is DD-RSH-CAM's by our DFT code. These values leave out spin–orbit coupling, which narrows the ground state's gap by 0.25 eV. DD-RSH-CAM's share of exact exchange falls from 100% at short range to 15% at long range, which is the inverse of the crystal's electronic permittivity, and is half way between at 0.4 Å.", "Its levels in DD-RSH-CAM aren't settled, since the exact exchange reaches too far for a supercell of this shape.", "Counting from the valence-band top, the study from r²SCAN+rVV10's energies, in HSE06's gap of 0.9 eV, has (+2/0) at 0.23 eV. That puts (+2/0) 0.63 eV below HSE06's conduction-band bottom.", "These further numbers aren't settled. By DD-RSH-CAM's own states, at +2, +1 and 0, (+2/0) lies 0.54 eV below the conduction-band bottom.", "The remaining notes are on the crystal's structure and ground state.", "In r²SCAN+rVV10, a gap as narrow as this crystal's is often half the real one, or less."]}, "run_times": {"this_property": ["Our DFT code, r²SCAN DFPT permittivity and Born charges with their ground state (20 atoms, 144 k-points, further k-points of its own for the field's response): 3.2 min on 16 vCPUs (AMD EPYC).", "Our DFT code, RPA@r²SCAN dielectric matrix at one q-point with its ground state (20 atoms, 4 k-points, 2,468 empty bands, 100 eV screening cutoff): 1.9 min on 16 vCPUs (AMD EPYC).", "Our DFT code, DD-RSH-CAM single point (20 atoms, 36 k-points): 5.8 min on 16 vCPUs (AMD EPYC).", "Our DFT code, r²SCAN single point, 2 runs (20 atoms): 15 s (27 k-points) and 1.8 min (144 k-points) on 4 vCPUs (AMD EPYC).", "Our DFT code, r²SCAN single point with band energies, 2 runs (20 atoms, 49 k-points): 24 s (bands at 6 k-points) and 2.2 min (bands at 37 k-points) on 4 vCPUs.", "Our DFT code, HSE06 single point (20 atoms, 36 k-points): 3.8 min on 16 vCPUs (AMD EPYC).", "Our DFT code, r²SCAN single point with band energies (20 atoms, 49 k-points, bands at 4 k-points): 29 s on 4 vCPUs (Intel Xeon Platinum 8375C).", "Our DFT code, r²SCAN DFPT permittivity and Born charges with their ground state (20 atoms, 25 k-points): 11 min on 16 vCPUs (AMD EPYC).", "Our DFT code, r²SCAN DFPT Γ-point phonons with their ground state (20 atoms, 25 k-points): 1.7 h on 16 vCPUs (AMD EPYC).", "pydefect, finite-size charge corrections, 16 runs: 2 to 9 s each on 4 vCPUs, summing to 70 s.", "Its runs, timed or not, include those on the perfect crystal, and the semilocal search for the defect's structures."]}}